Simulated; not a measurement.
{"formula": "C16H12N4O2S", "space_group": "P-1", "property": "Bader charges", "method": {"name": "r²SCAN+rVV10, with Bader's analysis of an all-electron density by linearised augmented plane waves (LAPW), on the structure that was relaxed by PAW", "program": "dft", "known_error": "We give no figure for the error by LAPW, which is used since the crystal has a C–C bond under 1.3 Å. How the electrons of a short C–C bond, triple or double, are divided between its two carbons is sensitive to the method and the basis, so those carbons' own charges are less sure than an element's mean."}, "notes": ["Sites are numbered by element in the order of the structure's list, and are given only where an element's atoms differ by 0.05 e or more.", "A Bader charge is not an oxidation state: in a salt it's usually smaller, and in an alloy it also counts how the atoms share the space.", "Our own script averages the atoms' charges, and gives any maximum of the density on a bond between two like atoms of a non-metal or metalloid to those atoms."], "caution": "The crystal's structure or ground state is in some doubt; see the notes after the results.", "values": {"mean_charges_e": {"C": 0.16, "H": 0.04, "O": -0.53, "N": -0.88, "S": 1.49}, "charges_of_unlike_sites_e": {"C1": 0.0, "C2": -0.02, "C3": 0.02, "C4": 0.1, "C5": -0.03, "C6": 0.5, "C7": -0.23, "C8": 0.37, "C9": -0.09, "C10": 0.37, "C11": 0.1, "C12": 0.01, "C13": 0.55, "C14": 0.02, "C15": 0.57, "C16": 0.32, "H1": 0.03, "H2": 0.03, "H3": 0.03, "H4": 0.04, "H5": 0.0, "H6": 0.05, "H7": 0.02, "H8": 0.06, "H9": 0.05, "H10": 0.06, "H11": 0.04, "H12": 0.1, "N1": -1.22, "N2": -1.33, "N3": -1.29, "N4": 0.32}, "mean_basin_volumes_Å3": {"C": 10.1, "H": 6.5, "O": 16.1, "N": 12.3, "S": 20.7}}, "structure": {"cell": {"a": 6.987, "b": 8.205, "c": 12.666, "alpha": 81.79, "beta": 76.62, "gamma": 84.22}, "sites": [["C", "2i", 0.0303, 0.0646, 0.1463], ["C", "2i", 0.044, 0.8689, 0.3431], ["C", "2i", 0.0358, 0.9711, 0.6561], ["C", "2i", 0.0477, 0.869, 0.7543], ["C", "2i", 0.1112, 0.9053, 0.1445], ["C", "2i", 0.1175, 0.801, 0.2433], ["C", "2i", 0.1338, 0.7082, 0.756], ["C", "2i", 0.1827, 0.5329, 0.3439], ["C", "2i", 0.2081, 0.567, 0.7635], ["C", "2i", 0.2495, 0.5703, 0.1396], ["C", "2i", 0.2825, 0.4036, 0.7747], ["C", "2i", 0.2912, 0.3147, 0.8767], ["C", "2i", 0.3512, 0.3156, 0.6817], ["C", "2i", 0.3616, 0.1498, 0.8873], ["C", "2i", 0.4298, 0.1463, 0.6917], ["C", "2i", 0.4313, 0.064, 0.798], ["H", "2i", 0.0233, 0.1419, 0.0702], ["H", "2i", 0.0477, 0.7935, 0.4201], ["H", "2i", 0.0301, 0.5178, 0.3888], ["H", "2i", 0.0945, 0.923, 0.5787], ["H", "2i", 0.1226, 0.5674, 0.1028], ["H", "2i", 0.1705, 0.8595, 0.0666], ["H", "2i", 0.2618, 0.5805, 0.3968], ["H", "2i", 0.2521, 0.413, 0.3247], ["H", "2i", 0.2438, 0.3767, 0.9494], ["H", "2i", 0.3118, 0.4448, 0.1557], ["H", "2i", 0.3603, 0.6409, 0.081], ["H", "2i", 0.3661, 0.0866, 0.9677], ["O", "2i", 0.4097, 0.1734, 0.2635], ["O", "2i", 0.4676, 0.8229, 0.9107], ["N", "2i", 0.1905, 0.6417, 0.242], ["N", "2i", 0.3486, 0.3781, 0.5786], ["N", "2i", 0.485, 0.0866, 0.5955], ["N", "2i", 0.4994, 0.1053, 0.1843], ["S", "2i", 0.4374, 0.2334, 0.5035]], "relaxed_in": "r²SCAN+rVV10", "starting_structure": "a measured one from the Crystallography Open Database"}, "ground_state": {"method": "r²SCAN+rVV10", "program": "dft", "energy_above_hull_meV_per_atom": 375, "magnetic_order": "none"}, "notes_on_the_results": {"notes": ["The remaining notes are on the crystal's structure and ground state.", "In our tests on crystals of molecules, so narrow a gap in r²SCAN+rVV10 was typically 25 to 40% narrower than HSE06's, which may itself be too narrow."]}, "run_times": {"this_property": ["r²SCAN+rVV10 all-electron LAPW single point with Bader charges (70 atoms, 72 k-points): 12 min on 16 vCPUs (Intel Xeon)."]}}